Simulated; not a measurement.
{"formula": "KFeSiO4", "space_group": "P6_3", "property": "relaxed structure and formation energy", "method": {"name": "r²SCAN+U (U = 2.5 eV on Fe)", "program": "dft", "known_error": "On oxides and halides with a U in our tests, it missed measured formation enthalpies by 0.03 eV per atom and volumes by 1% on average. Its competing phases and elements may have used any of our builds. Put on one zero, their energies agreed within 0.13 meV per atom in nine of ten, but about one magnetic run in fifty ended in another state."}, "notes": ["A learned potential took the relaxation's first steps, and DFT finished it. No distortion of lower symmetry was looked for, except any that an order of spins or orbitals brings, so the crystal may be unstable against one.", "The hull is built from a list of measured and predicted phases of these elements, in the same method. Most of those were relaxed by a learned potential and then loosely by DFT, which in a few left the potential's cell as it was.", "The energies of the metals with a U, and of O₂, F₂ and Cl₂, each have a shift that is fitted to measured formation enthalpies.", "A label such as O1 counts that element's sites, in the structure's order.", "The formation energy is relative to bcc K, Fe's fitted energy, diamond Si and O₂'s fitted energy.", "Our list of phases has no other structure of this formula, so none was compared.", "In our tests on oxides, the gap in r²SCAN with a U missed measured ones by 0.5 eV on average, and was about as often too wide as too narrow.", "r²SCAN+U can choose the wrong magnetic order, or give one to a crystal that really has none."], "values": {"formation_energy_eV_per_atom": -2.433, "energy_above_hull_meV_per_atom": 0, "band_gap_eV": 3.44, "gap_is_direct": false, "least_direct_gap_eV": 3.45, "density_g_per_cm3": 2.89, "volume_Å3_per_atom": 15.36, "magnetic_order": "antiferromagnetic", "kind_of_order_is_decided_in_this_method": true, "net_moment_μB_per_formula_unit": 0.0, "dimensions_of_bonding": 3, "is_polar": true, "nearest_neighbours_Å": {"Si–O": 1.62, "Fe–O": 1.85, "K–O": 2.94}, "neighbours": {"K": "9 O (3 at 2.94, 3 at 2.99 and 3 at 3.03 Å)", "Fe": "4 O (1 at 1.85 and 3 at 1.87 Å) [FeO₄ tetrahedron, angles 106 to 112°]", "Si": "4 O (1 at 1.62 and 3 at 1.63 Å) [SiO₄ tetrahedron]", "O1": "1 Si at 1.62 Å, 1 Fe at 1.85 Å (Si–O–Fe 180°) and 3 K at 3.03 Å", "O2": "1 Si at 1.63 Å, 1 Fe at 1.87 Å (Si–O–Fe 132°) and 2 K at 2.94 and 2.99 Å"}, "shortest_distances_of_other_pairs_Å": {"Fe–Si": 3.2, "K–Si": 3.48, "K–Fe": 3.5}, "lowest_mixture_of_other_formulas": [{"formula": "K2Si2O5", "space_group": "P2_1/c", "share_of_atoms": 0.643, "formation_energy_eV_per_atom": -2.821, "structure_is_by_analogy": true}, {"formula": "Fe2O3", "space_group": "R-3c", "share_of_atoms": 0.357, "formation_energy_eV_per_atom": -1.703, "structure_is_from": "the Materials Project"}], "energy_above_that_mixture_meV_per_atom": -11}, "structure": {"cell": {"a": 5.246, "c": 9.024}, "sites": [["K", "2a", 0, 0, 0], ["Fe", "2b", "1/3", "2/3", 0.1952], ["Si", "2b", "1/3", "2/3", 0.81], ["O", "2b", "1/3", "2/3", 0.9897], ["O", "6c", 0.0302, 0.6488, 0.7532]], "relaxed_in": "r²SCAN+U (U = 2.5 eV on Fe)", "before_relaxation": {"source": "a calculated one from the Open Quantum Materials Database", "space_group": "P6_3", "cell": {"a": 5.179, "c": 8.922}, "sites": [["K", "2a", 0, 0, 0], ["Fe", "2b", "1/3", "2/3", 0.1971], ["Si", "2b", "1/3", "2/3", 0.8093], ["O", "2b", "1/3", "2/3", 0.9913], ["O", "6c", 0.0305, 0.6604, 0.7521]]}}, "notes_on_the_results": {"notes": ["Through its 4 O, Fe shares corners with 4 Si. Through its 4 O, Si shares corners with 4 Fe. That count leaves out K.", "The K₂Si₂O₅ in the mixture lies 4 meV per atom below a measured form, which is in space group Cc (COD 2003026).", "The relaxed crystal is itself among the listed phases, one from OQMD.", "Occupations of the d shells' natural orbitals, out of 1 for each spin, with U = 2.5 eV on Fe: Fe, majority 1.00 × 2, 0.99 × 3 and minority 0.20 × 2, 0.18, 0.12 × 2.", "The band gap is indirect, from a point near k = (0.34, 0.31, 0.07) to a point near k = (0.33, 0.32, 0.4). At their nearest, the two edges' k-points lie 0.22 Å⁻¹ apart. The least direct gap lies at a point near k = (0.33, 0.32, 0.27). Here k is in the reciprocal axes of the conventional cell."]}, "run_times": {"relaxation_and_ground_state": ["The learned potential PET-OMat, first guess at the structure, which DFT may not use (14 atoms): 11 s on 4 vCPUs (Intel Xeon).", "r²SCAN+U single point, 6 runs (14 atoms, spin-polarised): from 12 s (48 k-points, light settings) to 29 s (196 k-points) on 4 vCPUs (Intel Xeon), summing to 1.9 min.", "r²SCAN+U single point, 5 runs (spin-polarised): from 8 s to 15 s (both of those: 28 atoms, 24 k-points, light settings) on 16 vCPUs, summing to 55 s.", "r²SCAN+U relaxation (14 atoms, 75 k-points, spin-polarised, 6 steps): 9 s on 16 vCPUs (AMD EPYC).", "r²SCAN+U single point (14 atoms, 48 k-points, light settings): 9 s on 4 vCPUs (Intel Xeon).", "r²SCAN+U single point with band energies, 3 runs (14 atoms, 196 k-points, spin-polarised): from 14 s (bands at 74 k-points) to 14 s (bands at 63 k-points) on 16 vCPUs (AMD EPYC), summing to 42 s.", "Together these used 37 vCPU-minutes."]}}